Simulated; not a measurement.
{"material": "amorphous Si₅₃B₃₈Zn₉ oxide", "family": "silicate glasses and oxynitrides", "design": {"base": "Si", "second": "B", "second_percent": 38, "third": "Zn", "third_percent": 9, "fourth": null, "fourth_percent": 0, "nitrogen": 0}, "nominal_atomic_percent": {"B": 13.97, "O": 63.24, "Si": 19.49, "Zn": 3.31}, "method": "One cell of this glass, which learned potentials quenched from the melt and DFT then relaxed. One cell's values scatter about the glass's. Springs kept the hot anions from pairing. So fast a quench leaves more disorder than a real glass has, and the composition may really crystallise or unmix. VASP then calculated the cells in r²SCAN+rVV10 at one k-point, without spin. A cell counts as relaxed if no force is over 0.15 eV/Å. A learned potential proposes how the ions follow a strain or a field, and directions in which it slides are pinned. That can leave one cell's modulus a fifth too high. The moduli are Voigt's averages, an upper bound. Neighbours are counted within 1.32 times the cation's usual distance to its three nearest anions, and their means are over the cations. The mean bond length averages each kind of bond's median. The formation energy is from the elements' crystals and molecules, whose runs had their own cutoff and k-meshes, with no correction. The electrons' responses are plain r²SCAN's. The spectrum is of independent electrons on a finer mesh, with the empty bands raised by HSE06's shift. Tauc's line is fitted where α is 30,000 to 200,000 per cm, and no gap is given where it ends well below the cells' lowest transitions. The index is at 633 nm, from ε∞ in a finite field, with that spectrum's dispersion.", "check_against_measurements": {"summary": "Against measurements on dense films and bulk glasses of oxides and oxynitrides, this method's mean error, and its root-mean-square error in a change, were: density 1% low and 5% (45 cases); Young's modulus 18% low and 21% (29 cases); index 1% high and 3% (34 cases); dielectric constant κ 3% low and 37% (76 cases); Tauc gap 13% low and 23% (31 cases, and 1 with no value). Over amorphous materials of all sorts, they were 1% high and 2% for 50 bond lengths, and 1% high and 13% for 53 coordination numbers. No formation energy or thermal conductivity was compared.", "properties": {"density": {"bar": "met", "least_change_taken_as_resolved": "12%"}, "Young's modulus": {"bar": "missed, with an error in a change of 21% (23% among films), against a bar of 11% and 64% for predicting no change", "least_change_taken_as_resolved": "26%"}, "refractive index": {"bar": "missed, with an error in a change of 4.1% among films, against a bar of 3.5% and 19% for predicting no change", "least_change_taken_as_resolved": "7%"}, "dielectric constant κ": {"bar": "missed, with an error in a change of 37% (45% among films), against a bar of 15% and 90% for predicting no change", "least_change_taken_as_resolved": "57%"}, "Tauc gap": {"bar": "missed, with an error in a change of 23%, against a bar of 9% and 39% for predicting no change", "least_change_taken_as_resolved": "26%"}, "mean bond length": {"bar": "missed, with an error in a change of 2.7% among films, against a bar of 2% and 22% for predicting no change", "least_change_taken_as_resolved": "4%"}, "mean coordination number": {"bar": "missed, with an error in a change of 13% (15% among films), against a bar of 10% and 69% for predicting no change", "least_change_taken_as_resolved": "17%"}}}, "atoms_in_the_cell": {"B": 14, "O": 62, "Si": 19, "Zn": 3}, "density_g_per_cm3": 2.381, "youngs_modulus_gpa": 51.974, "mean_coordination": 3.694, "mean_bond_length_angstrom": 1.568, "formation_energy_ev_per_atom": -2.723, "bulk_modulus_gpa": 38.505, "shear_modulus_gpa": 20.381, "failures": [], "structure_from_the_learned_potential": {"cubic_cell_side_angstrom": 10.954, "positions_angstrom": {"B": [[3.949, 4.238, 7.564], [10.931, 10.312, 3.766], [3.993, 1.199, 5.761], [8.009, 8.605, 10.035], [7.908, 0.394, 2.859], [3.86, 7.709, 7.181], [7.642, 0.536, 4.797], [10.38, 9.408, 5.915], [6.349, 0.65, 6.918], [9.465, 10.747, 10.104], [3.222, 5.73, 2.659], [10.307, 5.836, 2.238], [3.275, 3.091, 9.723], [8.886, 6.563, 0.161]], "O": [[3.217, 7.078, 8.181], [7.948, 7.941, 3.727], [6.665, 0.659, 3.776], [5.309, 9.278, 1.96], [3.074, 1.722, 6.63], [8.595, 3.439, 0.28], [10.893, 4.698, 2.723], [6.614, 3.968, 4.261], [5.105, 8.133, 7.491], [4.035, 4.7, 2.315], [6.878, 3.971, 9.263], [7.254, 8.626, 6.152], [3.289, 7.876, 5.956], [10.279, 9.338, 3.064], [8.769, 0.292, 4.047], [3.694, 1.195, 4.424], [4.338, 6.513, 10.886], [10.158, 9.715, 7.228], [7.329, 6.105, 5.589], [3.008, 4.649, 6.678], [2.136, 2.306, 2.542], [7.53, 0.663, 6.115], [7.727, 3.776, 6.734], [6.964, 8.629, 0.147], [9.92, 8.228, 5.4], [2.998, 8.673, 0.806], [5.455, 7.617, 4.467], [2.407, 6.313, 1.737], [8.397, 9.967, 9.753], [7.798, 10.262, 1.997], [4.716, 2.27, 2.238], [10.725, 10.421, 9.757], [9.071, 7.735, 10.48], [2.635, 1.987, 9.256], [3.276, 8.782, 3.482], [9.179, 4.467, 4.704], [6.389, 10.408, 7.853], [6.057, 3.928, 0.811], [0.936, 5.827, 7.885], [9.117, 1.001, 10.649], [3.544, 3.201, 0.097], [1.725, 6.841, 10.258], [0.04, 2.607, 4.123], [0.139, 10.277, 5.132], [3.3, 6.196, 3.936], [6.475, 1.753, 7.994], [5.154, 0.687, 6.182], [3.662, 4.106, 8.904], [7.23, 8.057, 8.868], [9.788, 5.938, 0.97], [3.316, 0.029, 2.052], [6.012, 0.204, 0.214], [5.22, 3.996, 7.15], [1.038, 3.101, 7.492], [1.148, 8.575, 8.389], [0.629, 0.294, 3.042], [7.639, 5.877, 10.879], [10.208, 6.822, 3.146], [1.252, 0.315, 7.837], [10.64, 2.18, 1.48], [8.097, 1.688, 2.124], [0.703, 4.796, 5.436]], "Si": [[6.979, 7.542, 4.965], [4.537, 3.612, 1.272], [2.913, 7.085, 0.391], [3.44, 1.4, 2.864], [7.297, 4.263, 10.788], [3.844, 7.625, 4.455], [7.672, 4.547, 5.279], [6.585, 3.383, 7.782], [1.385, 4.597, 6.887], [6.51, 9.913, 1.088], [1.954, 1.765, 7.782], [9.56, 8.11, 3.813], [0.373, 9.99, 8.309], [6.55, 8.815, 7.576], [3.705, 9.426, 2.056], [10.692, 4.188, 4.283], [9.142, 2.06, 0.929], [0.59, 1.872, 2.793], [1.675, 7.065, 8.661]], "Zn": [[6.483, 2.515, 3.196], [5.942, 7.15, 10.349], [6.717, 0.461, 9.516]]}}, "structure_relaxed_by_dft": {"cubic_cell_side_angstrom": 10.931, "positions_angstrom": {"B": [[3.942, 4.238, 7.545], [0.01, 10.267, 3.755], [3.998, 1.207, 5.753], [7.989, 8.589, 10.0], [7.912, 0.38, 2.858], [3.847, 7.683, 7.173], [7.672, 0.505, 4.804], [10.36, 9.372, 5.903], [6.358, 0.652, 6.906], [9.435, 10.737, 10.077], [3.199, 5.715, 2.668], [10.299, 5.808, 2.218], [3.252, 3.088, 9.712], [8.881, 6.558, 0.159]], "O": [[3.208, 7.061, 8.184], [7.917, 7.944, 3.695], [6.683, 0.635, 3.784], [5.296, 9.251, 1.971], [3.095, 1.72, 6.644], [8.581, 3.447, 0.297], [10.902, 4.675, 2.704], [6.579, 3.958, 4.256], [5.103, 8.083, 7.46], [4.028, 4.697, 2.326], [6.874, 3.981, 9.244], [7.23, 8.628, 6.119], [3.257, 7.866, 5.956], [10.29, 9.291, 3.046], [8.792, 0.257, 4.041], [3.67, 1.198, 4.419], [4.314, 6.478, 10.872], [10.119, 9.69, 7.214], [7.318, 6.106, 5.556], [3.003, 4.652, 6.655], [2.136, 2.318, 2.538], [7.556, 0.65, 6.121], [7.726, 3.785, 6.715], [6.935, 8.614, 0.139], [9.88, 8.202, 5.38], [2.99, 8.648, 0.802], [5.422, 7.606, 4.455], [2.381, 6.29, 1.741], [8.364, 9.959, 9.725], [7.794, 10.234, 1.981], [4.713, 2.271, 2.241], [10.698, 10.41, 9.737], [9.06, 7.733, 10.457], [2.598, 1.987, 9.25], [3.246, 8.774, 3.479], [9.146, 4.448, 4.651], [6.348, 10.384, 7.836], [6.043, 3.932, 0.809], [0.925, 5.818, 7.857], [9.078, 1.012, 10.625], [3.53, 3.201, 0.109], [1.696, 6.819, 10.242], [0.032, 2.586, 4.117], [0.177, 10.222, 5.125], [3.264, 6.187, 3.945], [6.481, 1.755, 7.986], [5.183, 0.722, 6.139], [3.644, 4.095, 8.882], [7.219, 8.037, 8.838], [9.796, 5.93, 0.948], [3.314, 0.038, 2.035], [5.981, 0.216, 0.229], [5.218, 3.995, 7.139], [1.033, 3.096, 7.453], [1.146, 8.562, 8.368], [0.655, 0.284, 3.036], [7.624, 5.88, 10.872], [10.156, 6.771, 3.147], [1.239, 0.315, 7.803], [10.625, 2.163, 1.475], [8.089, 1.686, 2.137], [0.694, 4.795, 5.407]], "Si": [[6.952, 7.543, 4.937], [4.526, 3.614, 1.277], [2.887, 7.059, 0.394], [3.434, 1.403, 2.858], [7.286, 4.267, 10.769], [3.809, 7.617, 4.456], [7.654, 4.545, 5.257], [6.586, 3.384, 7.765], [1.377, 4.593, 6.855], [6.49, 9.893, 1.091], [1.943, 1.76, 7.763], [9.533, 8.079, 3.789], [0.364, 9.971, 8.29], [6.531, 8.793, 7.551], [3.69, 9.409, 2.052], [10.666, 4.17, 4.259], [9.122, 2.061, 0.93], [0.597, 1.86, 2.787], [1.659, 7.049, 8.646]], "Zn": [[6.455, 2.485, 3.22], [5.92, 7.126, 10.352], [6.709, 0.462, 9.507]]}}, "run_times": ["melt and quench on the learned potential PET-MAD-S 1.6 (with VASP's single points, to correct its pressure), 6 runs (98 to 103 atoms): 3,967 to 7,510 s each on 4 vCPUs (AMD EPYC, Intel Xeon).", "r²SCAN+rVV10 relaxation in VASP, 6 runs (98 to 103 atoms): 442 to 1,000 s each on 16 vCPUs (AMD EPYC, Intel Xeon).", "r²SCAN response to a field in VASP, 4 runs (98 to 101 atoms): 988 to 1,672 s each on 16 vCPUs (AMD EPYC).", "r²SCAN response to a field in VASP (again, by damped steps, as the Born charges had missed their sum rule), 2 runs (100 to 101 atoms): 1,908 to 4,777 s each on 16 vCPUs (AMD EPYC).", "r²SCAN+rVV10 force constants in VASP, 4 runs (98 to 101 atoms): 846 to 1,333 s each on 16 vCPUs (AMD EPYC, Intel Xeon).", "r²SCAN+rVV10 elastic constants in VASP, 6 runs (98 to 103 atoms): 1,621 to 2,292 s each on 16 vCPUs (AMD EPYC, Intel Xeon).", "HSE06 levels in VASP, 4 runs (98 to 101 atoms): 115 to 269 s each on 16 vCPUs (AMD EPYC, Intel Xeon).", "r²SCAN optical spectrum in VASP, 4 runs (98 to 101 atoms): 362 to 707 s each on 16 vCPUs (AMD EPYC, Intel Xeon)."]}